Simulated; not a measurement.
{"formula": "ScTaO4", "space_group": "Pnc2", "property": "point defect", "of": {"defect": "O vacancy", "site": ["O", "4c", 0.1862, 0.212, 0.2857]}, "method": {"name": "HSE06 supercell at one k-point, with the atoms held where r²SCAN left them after a search in PBEsol, and corrected for its size", "program": "VASP 6.6.1, with our DFT code for the band gap and the permittivities, and pydefect 0.10.1 for the correction", "known_error": "Seven anion vacancies' levels were 0.5 eV from measured ones on average."}, "notes": ["In such a compound of Ta, HSE06's gap may be too wide as well as too narrow, and the levels' depths err with it.", "The remaining notes are on the crystal's structure and ground state.", "In a wide-gap oxide of Ti, V, Nb, Ta, Mo or W, the gap in r²SCAN is typically 0 to 15% below the measured edge of absorption, by our tests."], "caution": "Some of these results are doubtful; see the notes after them.", "values": {"host_band_gap_eV": 5.24, "stable_charges": [2, 1, 0], "further_charges_may_be_stable": true, "transition_levels": [{"charges": "+2/+1", "above_valence_band_eV": 3.71, "below_conduction_band_eV": 1.53}, {"charges": "+1/0", "above_valence_band_eV": 4.31, "below_conduction_band_eV": 0.93}]}, "structure": {"cell": {"a": 5.141, "b": 4.781, "c": 5.686}, "sites": [["Sc", "2a", 0, 0, 0], ["Ta", "2b", 0.5, 0, 0.354], ["O", "4c", 0.1862, 0.212, 0.2857], ["O", "4c", 0.342, 0.738, 0.5638]], "relaxed_in": "r²SCAN", "starting_structure": "a calculated one from the Alexandria database"}, "ground_state": {"method": "r²SCAN", "program": "our DFT code", "energy_above_hull_meV_per_atom": 17, "magnetic_order": "none"}, "notes_on_the_results": {"notes": ["Charges from +2 to 0 were calculated, in a supercell of 96 atoms whose images lie 11.1 Å apart. There, at one mean-value k-point, away from Γ, VASP relaxed seven defect structures with PBEsol, and then, with r²SCAN, the best at each charge that the defect held. A relaxation stops, often at its first step in the second functional, once it is predicted to gain under 4 meV more in the first or 8 meV in the second, and that gain is counted. One that runs out of steps may have up to 50 meV left. The size correction (after Kumagai and Oba) uses a static permittivity of 21 to 27 by axis. Of two sites it is on the one that is lowest at a charge of +2, by 0.49 eV in PBEsol. Its other charges were started only there, and on another site its levels may differ.", "VASP then ran HSE06 on three of the defect's structures and on the perfect cell, with the atoms held. Those are the states that were stable in r²SCAN or might become so, and the hybrid hasn't tested any other charge. The valence-band top is the perfect cell's highest level, moved by r²SCAN's step from its k-point to the true top, and the gap of 5.2 eV is HSE06's by our DFT code. These values leave out spin–orbit coupling, which narrows the ground state's gap by 0.02 eV.", "As the Fermi level rises through the gap, the defect's charge goes from +2 to +1, then 0. (+2/+1) lies 3.71 eV above the valence-band top and 1.53 eV below the conduction-band bottom. (+1/0) lies 4.31 eV above the valence-band top and 0.93 eV below the conduction-band bottom. No negative state was found to be stable in the gap.", "Counting from the valence-band top, the study from r²SCAN's energies, in the same gap, has (+2/+1) at 3.63 eV; (+1/0) at 4.26 eV.", "At a charge of +2, its nearest Ta (at first 1.94 Å away) moves about 0.35 Å outwards, and its 2 nearest Sc (at first 2.07 to 2.14 Å away) move about 0.25 Å outwards. At a charge of +1, with one unpaired electron and 51% of the atoms' spin on one Ta, its nearest Ta (at first 1.94 Å away) moves about 0.15 Å outwards, and its 2 nearest Sc (at first 2.07 to 2.14 Å away) move about 0.15 Å outwards. At a charge of 0, its nearest Ta (at first 1.94 Å away) moves about 0.05 Å outwards, and its 2 nearest Sc (at first 2.07 to 2.14 Å away) move by under 0.05 Å on average.", "No run was made at a negative charge, since the search stops where PBEsol shows no level of the defect's own for more electrons, so such a state isn't ruled out.", "The remaining notes are on the crystal's structure and ground state.", "The crystal lies 17 meV per atom above another structure of this formula, one from the Materials Project in space group P2/c."]}, "run_times": {"this_property": ["Our DFT code, r²SCAN single point (12 atoms, 72 k-points): 10 s on 4 vCPUs (AMD EPYC).", "Our DFT code, HSE06 single point with band energies (12 atoms, 36 k-points, bands at 1 k-point): 24 s on 16 vCPUs (AMD EPYC).", "Our DFT code, r²SCAN single point with band energies (12 atoms, 128 k-points, bands at 4 k-points): 13 s on 4 vCPUs (AMD EPYC).", "Our DFT code, r²SCAN DFPT Γ-point phonons, permittivity and Born charges with their ground state (12 atoms, 72 k-points, further k-points of its own for the field's response): 25 s on 16 vCPUs (AMD EPYC).", "pydefect, finite-size charge corrections, 9 runs: 2 to 3 s each on 4 vCPUs, summing to 22 s.", "Its runs, timed or not, include those on the perfect crystal, and the semilocal search for the defect's structures."]}}